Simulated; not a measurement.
{"formula": "CaLaAuTe3", "space_group": "C2/m", "property": "Bader charges", "method": {"name": "r²SCAN+rVV10, with Bader's analysis of the density", "program": "our DFT code", "known_error": "In our tests on over 100 crystals, our DFT code's and VASP's mean charges of an element differed by 0.01 e in the median, and by about 0.3 e at most, in perchlorates, where our DFT code's match a calculation with all the electrons."}, "notes": ["Sites are numbered by element in the order of the structure's list, and are given only where an element's atoms differ by 0.05 e or more.", "A Bader charge is not an oxidation state: in a salt it's usually smaller, and in an alloy it also counts how the atoms share the space.", "Our own script averages the atoms' charges, and gives any maximum of the density on a bond between two like atoms of a non-metal or metalloid to those atoms.", "The values leave out spin–orbit coupling.", "The remaining notes are on the crystal's structure and ground state.", "The ground state's two gaps alone don't show whether spin–orbit coupling has inverted the bands.", "Without spin–orbit coupling, a narrow gap in r²SCAN+rVV10 of a compound of Sb, Te, Hg or Tl can be too wide as well as too narrow."], "values": {"mean_charges_e": {"Ca": 1.49, "La": 1.72, "Au": -0.38, "Te": -0.94}, "charges_of_unlike_sites_e": {"Te1": -0.46, "Te2": -0.99, "Te3": -0.84, "Te4": -1.26}, "mean_basin_volumes_Å3": {"Ca": 15.4, "La": 22.7, "Au": 28.0, "Te": 41.3}}, "structure": {"cell": {"a": 20.65, "b": 4.329, "c": 8.707, "beta": 102.58}, "sites": [["Ca", "4i", 0.1141, 0, 0.5655], ["La", "4i", 0.1607, 0, 0.0903], ["Au", "4i", 0.4476, 0, 0.7852], ["Te", "2a", 0, 0, 0], ["Te", "2d", 0, 0.5, 0.5], ["Te", "4i", 0.3189, 0, 0.6322], ["Te", "4i", 0.3246, 0, 0.1679]], "relaxed_in": "r²SCAN+rVV10", "starting_structure": "a calculated one from the Open Quantum Materials Database"}, "ground_state": {"method": "r²SCAN+rVV10", "program": "our DFT code", "energy_above_hull_meV_per_atom": 133, "magnetic_order": "none"}, "run_times": {"this_property": ["Our DFT code, r²SCAN+rVV10 single point with Bader charges (12 atoms, 120 k-points): 19 s on 16 vCPUs (Intel Xeon)."]}}